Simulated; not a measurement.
{"formula": "Cs2AgErCl6", "space_group": "Fm-3m", "property": "orbital make-up of the electronic states", "method": {"name": "r²SCAN+rVV10, with Löwdin's projections of the states", "program": "our DFT code", "known_error": "In our tests on 61 crystals, our DFT code and VASP agreed within 0.05 eV on a centre and 1 point on a share nine times in ten, but another choice of orbitals often changes a share by 10 to 60% of itself, and typically moves a centre by 0.1 eV, or by 0.3 for an early metal's d and 0.7 for a metal's p."}, "notes": ["Our DFT code projects the states on free atoms' orbitals, made orthogonal by Löwdin's method, and our own script averages over energy, so counts and shares are approximate.", "A shell's centre is the mean energy of the middle 80% of its filled states, over all its element's atoms, and its marks are the means around their 10% and 90% points. Its count includes its share of the bonds, so a formally empty shell has one too.", "Energies are from the valence-band top, and states are counted down to −12 eV, or −17 for Cs 5p, Er 5d and Cl 3p. A shell may have gaps between its marks, so its centre is a mean and needn't be a level. Weight in a distant band can pull a mark far out, and the centre too.", "The shares of the highest filled and the lowest empty state are means over any states that are degenerate with them. Those within 0.3 eV can differ, since a flatter band nearby can outweigh that state.", "The empty d shell of Cs isn't projected on, so the other atoms' shares take in part of that weight.", "The d shell of Er is wide enough to take in part of the neighbours' states, so its weight in the filled states can be too high.", "These states are calculated without spin–orbit coupling, which would split Cs 5p.", "The remaining notes are on the crystal's structure and ground state.", "Er is calculated as trivalent, with its 4f electrons held in the core, so their moment and levels are left out. Its PAW file is pslibrary's, regenerated with an added f projector that was set by agreement with VASP.", "r²SCAN+rVV10 puts Cu's and Ag's filled d levels too high, so such a compound's gap is typically 1 to 2 eV too narrow, and can close."], "caution": "Some of these results are doubtful; see the notes after them.", "values": {"filled_shells": {"Cs 5p": {"electrons_per_atom": 6.0, "centre_eV": -6.93, "lower_mark_eV": -7.0, "upper_mark_eV": -6.8}, "Ag 4d": {"electrons_per_atom": 9.9, "centre_eV": -1.49, "lower_mark_eV": -3.3, "upper_mark_eV": -0.2}, "Er 5d": {"electrons_per_atom": 1.8, "centre_eV": null, "lower_mark_eV": null, "upper_mark_eV": -1.6}, "Cl 3p": {"electrons_per_atom": 5.6, "centre_eV": -2.28, "lower_mark_eV": -3.6, "upper_mark_eV": -1.1}}, "shares_within_0.3_eV_of_the_valence_band_top_percent": {"Ag 4d": 56, "Cl 3p": 39, "Er 5d": 2, "the rest": 3}, "shares_within_0.3_eV_of_the_conduction_band_bottom_percent": {"Er 5d": 12, "Cl 3p": 3, "the rest": 85}, "shares_of_the_highest_filled_state_percent": {"Ag 4d": 53, "Cl 3p": 45, "the rest": 2}, "shares_of_the_lowest_empty_state_percent": {"Cl 3p": 1, "the rest": 99}}, "structure": {"cell": {"a": 10.576}, "sites": [["Cs", "8c", 0.25, 0.25, 0.25], ["Ag", "4a", 0, 0, 0], ["Er", "4b", 0.5, 0.5, 0.5], ["Cl", "24e", 0.2551, 0, 0]], "relaxed_in": "r²SCAN+rVV10", "starting_structure": "a calculated one from the Alexandria database"}, "ground_state": {"method": "r²SCAN+rVV10", "program": "our DFT code", "energy_above_hull_meV_per_atom": 0, "magnetic_order_without_4f_moments": "none"}, "notes_on_the_results": {"notes": ["Part of Er 5d lies far down, among the s bands, which pull its lower mark down to −14.5 eV, and can pull its centre too, which comes out at −4.69 eV, so neither is given as a value.", "The highest energy at which Cs 5p holds most of the states is −6.85 eV, and the next band begins 2.25 eV above that.", "The rest of the states lies in shells that aren't named, such as most elements' outer s, or in no orbital, as between the atoms. At the conduction-band bottom it is so large that the named shells are a poor description. Most metals' empty p shells aren't projected on, so their neighbours' counts and shares take in part of that weight."]}, "run_times": {"this_property": ["Our DFT code, r²SCAN+rVV10 single point with density of states (10 atoms, 4×4×4 k-mesh, 9×9×9 k-mesh for the density of states): 10 s on 16 vCPUs (Intel Xeon)."]}}